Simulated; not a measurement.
{"formula": "BaIn4Sn3", "space_group": "P4/mmm", "property": "electric field gradients and quadrupole couplings", "method": {"name": "r²SCAN", "program": "dft", "known_error": "In our tests on 74 crystals, 83 quadrupole couplings of various elements lay typically 10% from the measured ones, and within 25% four times in five, though small ones can be far off."}, "notes": ["The gradients are for atoms at rest. Vzz is the tensor's principal value of largest size. A coupling is the size of eQVzz/h, for the isotope's tabulated quadrupole moment Q (Stone, IAEA, INDC(NDS)-0833, 2021). A site's number counts its element's sites in the structure's order.", "Spin–orbit coupling is left out, which can move the gradients at and beside In and Sn. In our tests it moved some heavy elements' by next to nothing, and Bi's in Bi₂Se₃ by over half.", "The remaining notes are on the crystal's structure and ground state.", "r²SCAN puts grey tin, the reference for Sn, about 0.1 eV per atom too far below white tin, the metal (against the real difference in Mehl et al., arXiv:2010.07168). So a metal's formation energy can be about 0.1 eV too high for each Sn atom, as our fit to measured intermetallics also finds, with a wide scatter. That changes its energy above the hull only where elemental Sn is a competing phase."], "caution": "Some of these results are doubtful; see the notes after them.", "values": {"sites": {"Ba": {"Vzz_1e21_V_per_m2": -3.42, "asymmetry": 0.0, "isotope": "137Ba", "quadrupole_coupling_size_MHz": 19.5, "highest_NQR_line_MHz": 9.76}, "In": {"Vzz_1e21_V_per_m2": -8.66, "asymmetry": 0.56, "Vzz_axis": "along c (towards a neighbouring In)", "isotope": "115In", "quadrupole_coupling_size_MHz": 162, "highest_NQR_line_MHz": 26.2}, "Sn1": {"Vzz_1e21_V_per_m2": -10.7, "asymmetry": 0.0}, "Sn2": {"Vzz_1e21_V_per_m2": -3.13, "asymmetry": 0.0}}}, "structure": {"cell": {"a": 5.53, "c": 8.087}, "sites": [["Ba", "1a", 0, 0, 0], ["In", "4i", 0, 0.5, 0.3172], ["Sn", "1b", 0, 0, 0.5], ["Sn", "2h", 0.5, 0.5, 0.1774]], "relaxed_in": "r²SCAN", "starting_structure": "a calculated one from the Alexandria database"}, "ground_state": {"method": "r²SCAN", "program": "dft", "energy_above_hull_meV_per_atom": 70, "magnetic_order": "none"}, "notes_on_the_results": {"notes": ["By Löwdin's projections, In's p orbital along the axis of Vzz holds 0.71 electrons, and the two across it 0.57 each on average. These counts move charge from anions to cations, so they compare only between sites with like neighbours, and to about 0.03 electron. In our tests an imbalance of under 0.2 electron followed the gradient poorly.", "At Ba, Sn1 and Sn2, a coarser mesh of k-points may change the gradient by up to a quarter, or by 0.04 × 10²¹ V/m² where it is small."]}, "run_times": {"this_property": ["r²SCAN single point with electric field gradients (8 atoms, 1,620 k-points): 15 s on 16 vCPUs (AMD EPYC).", "r²SCAN single point with electric field gradients (8 atoms, 768 k-points): 25 s on 4 vCPUs (AMD EPYC).", "r²SCAN single point (8 atoms, 384 k-points): 20 s on 4 vCPUs (AMD EPYC).", "Together these used 7.0 vCPU-minutes."]}}